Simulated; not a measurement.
{"formula": "Ca2AlNbO6", "space_group": "P2_1/c", "property": "relaxed structure and ground state", "method": {"name": "revPBE", "program": "dft", "in_general": "The crystal is relaxed with density functional theory in a plane-wave PAW code, using revPBE, a GGA functional, with spin. DFT starts from a learned potential's guess (PET-MAD or PET-OMat) where that lies near the starting structure, and from the starting structure too where the guess goes far. A few collinear magnetic orders are tried wherever a moment survives, and the relaxation keeps the starting symmetry unless such an order lowers it. All this is at 0 K, for perfectly ordered crystals, without zero-point energy, spin–orbit coupling, a Hubbard U or long-range dispersion forces."}, "values": {"volume_Å3_per_atom": 11.56, "density_g_per_cm3": 4.25, "formation_energy_eV_per_atom": -2.815, "band_gap_eV": 3.53, "least_direct_gap_eV": 3.58, "magnetic_order": "none"}, "structure": {"cell": {"a": 5.435, "b": 5.508, "c": 9.434, "beta": 125.07}, "sites": [["Ca", "4e", 0.2413, 0.0365, 0.749], ["Al", "2a", 0, 0, 0], ["Nb", "2d", 0.5, 0, 0.5], ["O", "4e", 0.1715, 0.2169, 0.4626], ["O", "4e", 0.245, 0.7101, 0.4618], ["O", "4e", 0.3183, 0.0169, 0.2459]], "relaxed_in": "revPBE", "starting_structure": "a calculated one from the Open Quantum Materials Database", "before_relaxation": {"space_group": "P2_1/c", "cell": {"a": 5.363, "b": 5.446, "c": 9.312, "beta": 125.04}, "sites": [["Ca", "4e", 0.2407, 0.04, 0.7487], ["Al", "2a", 0, 0, 0], ["Nb", "2d", 0.5, 0, 0.5], ["O", "4e", 0.1633, 0.2154, 0.4607], ["O", "4e", 0.2447, 0.7045, 0.4599], ["O", "4e", 0.3197, 0.019, 0.2435]]}}, "notes_on_the_results": {"notes": ["Relaxed Ca₂AlNbO₆: space group P2_1/c, 20 atoms in the primitive cell, 11.56 Å³ per atom, 4.25 g/cm³", "Neighbours: Ca has 10 O (8 at 2.38 to 2.72 and 2 at 3.08 Å) [2 more O at 3.26 to 3.27 Å]. Al has 6 O (2 at 1.94 and 4 at 1.95 Å) [AlO₆ octahedron]. Nb has 6 O (4 at 2.00 and 2 at 2.01 Å) [NbO₆ octahedron]. O1 has 1 Al at 1.95 Å, 1 Nb at 2.00 Å (Al–O–Nb 156°) and 3 Ca (1 at 2.41, 1 at 2.63 and 1 at 2.69 Å). O2 has 1 Al at 1.95 Å, 1 Nb at 2.01 Å (Al–O–Nb 156°) and 3 Ca (1 at 2.41, 1 at 2.62 and 1 at 2.72 Å). O3 has 1 Al at 1.94 Å, 1 Nb at 2.00 Å (Al–O–Nb 156°) and 4 Ca (1 at 2.38, 1 at 2.50 and 2 at 3.08 Å). The shortest Ca–Al distance is 3.20 Å, Ca–Nb 3.21 Å, Ca–Ca 3.81 Å and Al–Nb 3.86 Å.", "Formation energy: −2.815 eV per atom, from fcc Ca (space group Fm-3m), fcc Al (space group Fm-3m), bcc Nb (space group Im-3m) and O₂ molecules.", "Magnetism: no moments survive from a start with parallel spins.", "Band gap (revPBE): 3.53 eV, indirect, from a point near k = (0.4, 0.33, −0.4) to Γ. The least direct gap is 3.58 eV, at Γ. Here k is in the reciprocal axes of the conventional cell."]}, "run_times": {"this_calculation": ["revPBE single point, 2 runs (20 atoms): 10 s (36 k-points, spin-polarised) and 13 s (200 k-points) on 4 vCPUs (AMD EPYC).", "revPBE relaxation (20 atoms, 36 k-points, 8 steps): 68 s on 4 vCPUs (Intel Xeon).", "revPBE single point with band energies (20 atoms, 36 k-points, bands at 97 k-points): 10 s on 16 vCPUs (AMD EPYC).", "revPBE single point with band energies (20 atoms, 36 k-points, bands at 41 k-points): 18 s on 4 vCPUs (Intel Xeon).", "Together these used 9.9 vCPU-minutes."]}}